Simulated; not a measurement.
{"formula": "CdZnSe2", "space_group": "Cm", "property": "relaxed structure and formation energy", "method": {"name": "r²SCAN+rVV10", "program": "dft", "known_error": "On compounds with a large volume per atom in our tests, it missed measured formation enthalpies by 0.06 eV per atom and volumes by 1.7% on average. Its competing phases and elements may have used one too. Put on one zero, their energies agreed within 0.13 meV per atom in nine of ten, but about one magnetic run in fifty ended in another state."}, "notes": ["A learned potential took the relaxation's first steps, and DFT finished it. No distortion of lower symmetry was looked for, except any that an order of spins or orbitals brings, so the crystal may be unstable against one.", "The hull is built from a list of measured and predicted phases of these elements, in the same method. Most of those were relaxed by a learned potential and then loosely by DFT, which in a few left the potential's cell as it was.", "A label such as Cd1 counts that element's sites, in the structure's order.", "The formation energy is relative to hcp Cd, hcp Zn and trigonal Se.", "The gap in r²SCAN+rVV10 is typically 20 to 30% too narrow, by our tests."], "values": {"formation_energy_eV_per_atom": -0.768, "energy_above_hull_meV_per_atom": 10, "cohesive_energy_eV_per_atom": 2.87, "band_gap_eV": 1.31, "gap_is_direct": true, "least_direct_gap_eV": 1.31, "density_g_per_cm3": 5.53, "volume_Å3_per_atom": 25.22, "magnetic_order": "none", "dimensions_of_bonding": 3, "is_polar": true, "nearest_neighbours_Å": {"Zn–Se": 2.44, "Cd–Se": 2.62}, "neighbours": {"Cd1 and Cd2": "4 Se at 2.62 to 2.64 Å [CdSe₄ tetrahedron, angles 103 to 113°]", "Zn1 and Zn2": "4 Se at 2.44 to 2.47 Å [ZnSe₄ tetrahedron, angles 107 to 114°]", "Se1 and Se3": "2 Zn at 2.44 to 2.46 Å and 2 Cd at 2.63 to 2.64 Å", "Se2": "1 Zn at 2.44 Å and 3 Cd (2 at 2.62 and 1 at 2.63 Å)", "Se4": "3 Zn (1 at 2.45 and 2 at 2.47 Å) and 1 Cd at 2.64 Å"}, "lowest_mixture_of_other_formulas": [{"formula": "CdSe", "space_group": "P6_3mc", "share_of_atoms": 0.5, "formation_energy_eV_per_atom": -0.726, "structure_is_from": "the Materials Project"}, {"formula": "ZnSe", "space_group": "F-43m", "share_of_atoms": 0.5, "formation_energy_eV_per_atom": -0.828, "structure_is_from": "the Materials Project"}], "energy_above_that_mixture_meV_per_atom": 10}, "measured": ["Measured on ZnCdSe2 (alloy, F-43m): band gap 2.1 eV (experimental value quoted from Adachi's 2009 compilation)."], "structure": {"cell": {"a": 13.726, "b": 4.123, "c": 7.23, "beta": 99.62}, "sites": [["Cd", "2a", 0, 0, 0], ["Cd", "2a", 0.2438, 0, 0.7335], ["Zn", "2a", 0.4926, 0, 0.484], ["Zn", "2a", 0.7485, 0, 0.2447], ["Se", "2a", 0.1949, 0, 0.0709], ["Se", "2a", 0.4381, 0, 0.7878], ["Se", "2a", 0.6731, 0, 0.5285], ["Se", "2a", 0.9295, 0, 0.3179]], "relaxed_in": "r²SCAN+rVV10", "before_relaxation": {"source": "a calculated one from the Alexandria database", "space_group": "Cm", "cell": {"a": 13.959, "b": 4.196, "c": 7.34, "beta": 99.71}, "sites": [["Cd", "2a", 0, 0, 0], ["Cd", "2a", 0.2436, 0, 0.7353], ["Zn", "2a", 0.4925, 0, 0.4856], ["Zn", "2a", 0.7485, 0, 0.2468], ["Se", "2a", 0.1944, 0, 0.0725], ["Se", "2a", 0.4376, 0, 0.7893], ["Se", "2a", 0.6733, 0, 0.5311], ["Se", "2a", 0.9296, 0, 0.3183]]}}, "notes_on_the_results": {"notes": ["Through its 4 Se, each Cd shares corners with 5 Cd (Cd–Se–Cd 103 to 108°) and 7 Zn. Through its 4 Se, each Zn shares corners with 7 Cd and 5 Zn (Zn–Se–Zn 111 to 117°).", "Another structure of this formula, one built by analogy in space group I-42d, lies 5 meV per atom below the crystal. That structure has a formation energy of −0.773 eV per atom and 25.2 Å³ per atom, and is listed with 8 atoms in its primitive cell. On its own mesh of k-points, that structure's gap is 1.4 eV in r²SCAN+rVV10.", "No moments survive from a start with parallel spins.", "The band gap is direct, at Γ."]}, "run_times": {"relaxation_and_ground_state": ["The learned potential PET-MAD, first guess at the structure, which DFT may not use (8 atoms): 11 s on 4 vCPUs (AMD EPYC).", "r²SCAN+rVV10 single point, 2 runs (8 atoms): 14 s (48 k-points, spin-polarised) and 21 s (200 k-points) on 4 vCPUs (AMD EPYC).", "r²SCAN+rVV10 relaxation (8 atoms, 48 k-points, 4 steps): 13 s on 4 vCPUs (AMD EPYC).", "r²SCAN+rVV10 single point with band energies (8 atoms, 48 k-points, bands at 108 k-points): 11 s on 16 vCPUs (AMD EPYC).", "r²SCAN+rVV10 single point with band energies (8 atoms, 48 k-points, bands at 5 k-points): 8 s on 4 vCPUs (AMD EPYC).", "Together these used 7.4 vCPU-minutes."]}}